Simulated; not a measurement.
{"formula": "CuScHfS4", "space_group": "Imma", "property": "point defect", "of": {"defect": "Cu vacancy"}, "method": {"name": "r²SCAN supercell at one k-point, searched from several starting structures in PBEsol, corrected for its size, and set against HSE06's band edges", "program": "VASP 6.6.1, with our DFT code for the band edges and the permittivity, and pydefect 0.10.1 for the correction"}, "notes": ["The remaining notes are on the crystal's structure and ground state.", "r²SCAN puts Cu's and Ag's filled d levels too high, so such a compound's gap is typically 0.6 to 1.1 eV too narrow, and can close."], "caution": "Some of these results are doubtful; see the notes after them.", "structure": {"cell": {"a": 7.343, "b": 7.343, "c": 10.401}, "sites": [["Cu", "4e", 0, 0.25, 0.6202], ["Sc", "4a", 0, 0, 0], ["Hf", "4c", 0.25, 0.25, 0.25], ["S", "8h", 0, 0.0076, 0.2493], ["S", "8i", 0.2442, 0.25, 0.0066]], "relaxed_in": "r²SCAN", "starting_structure": "a calculated one from the Alexandria database"}, "values": {"host_band_gap_eV": 0.9, "stable_charges": [0, -1], "transition_levels": [{"charges": "0/-1", "above_valence_band_eV": 0.01, "below_conduction_band_eV": 0.89, "kind": "shallow acceptor"}], "formation_energy_with_fermi_level_at_valence_band_top_eV": {"0": 0.73, "-1": 0.74}, "formation_energy_with_fermi_level_in_mid_gap_eV": 0.29, "growth_for_these_energies": {"favours_the_defect": "most", "chemical_potentials_from_elements_at_0_K_eV": {"Cu": -0.65}, "in_equilibrium_with": ["solid HfS₂ from the Materials Project", "solid HfS₃ from the Materials Project", "solid Sc₂S₃ from the Materials Project"]}, "opposite_growth": {"chemical_potentials_from_elements_at_0_K_eV": {"Cu": 0.0}, "in_equilibrium_with": ["elemental Cu"], "adds_to_formation_energy_eV": 0.65}}, "ground_state": {"method": "r²SCAN", "program": "our DFT code", "energy_above_hull_meV_per_atom": 0, "magnetic_order": "none"}, "notes_on_the_results": {"notes": ["Charges from +1 to −1 were calculated, in a supercell of 56 atoms whose images lie 10.4 Å apart. There, at one mean-value k-point, away from Γ, VASP relaxed six defect structures with PBEsol, and then, with r²SCAN, the best at each charge that the defect held. A relaxation stops, often at its first step in the second functional, once it is predicted to gain under 4 meV more in the first or 8 meV in the second, and that gain is counted. One that runs out of steps may have up to 50 meV left. The size correction (after Kumagai and Oba) uses a static permittivity of 18 to 27 by axis, from our DFT code's perturbation theory with r²SCAN. That functional gives this crystal a direct gap of only 0.18 eV, so the permittivity is a rough one, from a coarse k-mesh that avoids the points of high symmetry.", "Aligned by the mean electrostatic potential, HSE06's valence-band top lies 0.51 eV below r²SCAN's, and its conduction-band bottom 0.19 eV above r²SCAN's, whose gap is 0.20 eV with the supercell's settings. These values leave out spin–orbit coupling, which hardly changes the ground state's gap. Unless it is said below, a deep level stays put while those edges move, so its depth changes by that edge's shift.", "The level (0/−1) is shallow: no deeper state of its hole was found by a search that began in PBEsol, and a hydrogen-like model with a calculated band mass of 0.47 free-electron masses binds it by roughly 0.014 eV.", "At a charge of −1, its 4 nearest S (at first 2.29 to 2.33 Å away) move by under 0.05 Å on average.", "With the Fermi level less than 0.16 eV below the conduction-band bottom its energy is below zero, so it would form until it had pushed the Fermi level back."], "on_the_method": {"known_error": "This sort of defect wasn't checked systematically, but donors' levels deeper than 0.1 eV were 0.4 eV from measured ones on average, and anion vacancies' 0.6 eV; formation energies were 0.5 eV off for Schottky and Frenkel pairs, nearly all in halides, and a like calculation of neutral oxygen vacancies was 0.8 eV off."}}, "run_times": {"this_property": ["Our DFT code, r²SCAN single point (14 atoms, 3×3×3 k-mesh): 8 s on 4 vCPUs (Intel Xeon).", "Our DFT code, HSE06 single point, 2 runs (14 atoms, 4×4×4 k-mesh): 56 to 70 s each on 16 vCPUs (Intel Xeon).", "Our DFT code, HSE06 single point with band energies (14 atoms, 4×4×4 k-mesh, bands at 4 k-points): 2.4 min on 16 vCPUs (Intel Xeon).", "Our DFT code, r²SCAN single point with band energies (14 atoms, 4×4×4 k-mesh, bands at 4 k-points): 14 s on 4 vCPUs (Intel Xeon).", "Our DFT code, r²SCAN DFPT permittivity and Born charges with their ground state (14 atoms, 3×3×3 k-mesh): 2.5 min on 16 vCPUs (Intel Xeon).", "Our DFT code, r²SCAN DFPT Γ-point phonons with their ground state (14 atoms, 3×3×3 k-mesh): 11 min on 16 vCPUs (Intel Xeon).", "pydefect, finite-size charge corrections, 5 runs: 1 to 2 s each on 4 vCPUs (AMD EPYC), summing to 7 s.", "Its runs, timed or not, include those on the perfect crystal, and any on an element, but not those behind its hull of competing phases."]}}